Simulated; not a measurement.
{"formula": "Y2Ga", "space_group": "Pnma", "property": "orbital make-up of the electronic states", "method": {"name": "r²SCAN, with Löwdin's projections of the states", "program": "our DFT code", "known_error": "In our tests on 61 crystals, our DFT code and VASP agreed within 0.05 eV on a centre and 1 point on a share nine times in ten, but another choice of orbitals often changes a share by 10 to 60% of itself, and typically moves a centre by 0.1 eV, or by 0.3 for an early metal's d and 0.7 for a metal's p."}, "notes": ["Our DFT code projects the states on free atoms' orbitals, made orthogonal by Löwdin's method, and our own script averages over energy, so counts and shares are approximate.", "A shell's centre is the mean energy of the middle 80% of its filled states, over all its element's atoms, and its marks are the means around their 10% and 90% points. Its count includes its share of the bonds, so a formally empty shell has one too.", "Energies are from the Fermi level, and states are counted down to −17 eV. A shell may have gaps between its marks, so its centre is a mean and needn't be a level. Weight in a distant band can pull a mark far out, and the centre too.", "Densities of states are of both spins, and are converged to about 5%, except beside narrow peaks and in dips. Those at the Fermi level are averaged over about 0.1 eV, so beside a steep edge they take in its tail.", "The rest of the states lies in shells that aren't named, such as most elements' outer s, or in no orbital, as between the atoms. Most metals' empty p shells aren't projected on, so their neighbours' counts and shares take in part of that weight.", "The d shell of Y is wide enough to take in part of the neighbours' states, so its weight in the filled states and at the Fermi level can be too high.", "The remaining notes are on the crystal's structure and ground state.", "r²SCAN can give a metal moments that are too large, or that the real one lacks, and can choose the wrong order."], "caution": "The crystal's structure or ground state is in some doubt; see the notes after the results.", "structure": {"cell": {"a": 7.805, "b": 4.494, "c": 9.147}, "sites": [["Y", "4c", 0.0315, 0.25, 0.1645], ["Y", "4c", 0.1402, 0.25, 0.5712], ["Ga", "4c", 0.2527, 0.25, 0.8766]], "relaxed_in": "r²SCAN", "starting_structure": "a calculated one from the Open Quantum Materials Database"}, "values": {"filled_shells": {"Y 4d": {"electrons_per_atom": 1.9, "centre_eV": -1.35, "lower_mark_eV": -4.6, "upper_mark_eV": -0.3}, "Ga 4s": {"electrons_per_atom": 1.2, "centre_eV": -6.09, "lower_mark_eV": -6.7, "upper_mark_eV": -4.7}, "Ga 4p": {"electrons_per_atom": 2.6, "centre_eV": -1.43, "lower_mark_eV": -2.8, "upper_mark_eV": -0.5}}, "states_at_the_fermi_level_per_eV_per_atom": 0.68, "mean_states_per_eV_per_atom_in_ranges_from_the_fermi_level": {"−1.5 to 0 eV": 0.98, "−0.3 to 0 eV": 0.68, "0 to 0.3 eV": 0.57, "0 to 1.5 eV": 0.88}, "shares_at_the_fermi_level_percent": {"Y 4d": 76, "Ga 4p": 17, "Ga 4s": 1, "the rest": 6}, "states_at_the_fermi_level_per_eV_per_atom_of_its_element": {"Y 4d": 0.78, "Ga 4s": 0.015, "Ga 4p": 0.34}}, "ground_state": {"method": "r²SCAN", "program": "our DFT code", "energy_above_hull_meV_per_atom": 31, "magnetic_order": "ferromagnetic"}, "notes_on_the_results": {"notes": ["Within 1.5 eV of the Fermi level the density of states, per eV and atom and averaged over about 0.1 eV, is highest (1.33) at −0.70 eV. It stays above half of that from −1.48 to +0.03 eV. Within 1.5 eV of the Fermi level it is lowest (0.49) at +0.30 eV.", "The remaining notes are on the crystal's structure and ground state.", "The crystal's relaxation moved far from the starting structure."]}, "run_times": {"this_property": ["Our DFT code, r²SCAN single point with density of states (12 atoms, 160 k-points, 945-point k-mesh for the density of states, spin-polarised): 2.0 min on 16 vCPUs (Intel Xeon)."]}}